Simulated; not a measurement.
{"step": "SiCl4* → SiCl3* + Cl*", "face": "CoSi(100)", "about": "Part of a network of reactions for the thermal atomic layer deposition of CoSi on itself. The slab was cut from the crystal at rev-vdW-DF2's lattice (a = 4.419 Å), and is 7.5 Å thick, with its lowest 50% of atoms held and Co and Si outermost. In rev-vdW-DF2 it had the lowest surface energy, by only 1 to 3%, of 29 endings of 6 low-index faces that aren't polar, each in its smallest cell, at chemical potentials midway between those of the film's equilibria with its two neighbouring solids. In rev-vdW-DF2's tests of this slab with Cl, CO and an adatom, a finer k-mesh than the energies' moved an energy of adsorption by up to 0.008 eV (0.5%), a wider cell (where the site was the same) by 0.005 eV (0.3%), and more held layers by 0.01 eV (0.7%), where the percentages are of those energies' mean size. The clean slab has no moment in rev-vdW-DF2, but r²SCAN+rVV10 has a magnetic state that is 20 meV an atom lower, which isn't used.", "method": "Plane-wave PAW DFT in our DFT code. rev-vdW-DF2 made the structures and vibrations, from starts that learned potentials proposed, and r²SCAN+rVV10, optB88-vdW and RPBE are single points on those structures. optB88-vdW is close kin to rev-vdW-DF2, so their agreement shows little, and RPBE has no dispersion, so it binds large fragments too weakly. A star marks what is adsorbed. Each fragment is alone in its cell on a clean face, where a film that grows is crowded and rough. Energies are electronic, with no zero-point energy unless they say so. The slab is Co48Si48, with its lowest 48 atoms held, in a cell of 1.17 nm² by 25 Å, with a dipole correction. Its k-mesh is 2×2 shifted for structures and 3×3 for energies, which are extrapolated from a Gaussian smearing of 0.2 eV. Each energy had a search for lower electronic states. rev-vdW-DF2's also tested for a magnet, and the other methods have spin only where it found one. Wavenumbers are with the slab held still, so by the reduced mass the stretch of a bond to one of its atoms is too low, by up to about half where that atom is much the lighter. Reactants and products are each at their lowest found, and apart, from runs that aren't among those timed here. For a metal complex that any cycle doses, a whole silane, H2, O2, O3 and N2O, that is only among the forms in which it lands from the gas. Free molecules and solids were relaxed in rev-vdW-DF2 too, in cells and meshes of their own, and each method has one cutoff for them and the slab. Atoms count as bonded within 1.22 times the sum of their covalent radii plus 0.1 Å, and hollows of different stacking aren't told apart.", "search": "The learned potential PET-MAD began 18 scans and 40 guesses with the bonds half made, and refined the lowest, which it also tried at 24 other places. Another learned potential climbed from 32 copies of the lowest tops. DFT tried 3 of the lowest paths, and a lower one may exist. Moves between sites and conformers are taken to be faster than the step. One calculator jumped between all these structures, which is the likely cause of any warning on its trajectory's energy.", "known_errors": ["Against 15 barriers of small molecules on Ru, Rh, Ir and NiAl, derived from measurements (three are those of functionals that match molecular beams, one of them RPBE), the mean absolute error was 0.41 eV (46% of the mean size) in rev-vdW-DF2, 0.50 (55%) in r²SCAN+rVV10, 0.35 (39%) in optB88-vdW and 0.16 (18%) in RPBE. On average rev-vdW-DF2 put the 7 from the gas 0.56 eV (77%) too low, the 5 splittings on the surface 0.29 eV (31%) too low and the 3 recombinations 0.28 eV (22%) too high. In rev-vdW-DF2, 29 differences between them of over 0.2 eV (0.87 on average) were 58% off, and 86% had the right sign. So rev-vdW-DF2 missed our pass mark (0.2 eV and 25%, with differences under 50% off and 85% right in sign). RPBE met it. Trends between faces are barely tested. No measured case had a halogen, a precursor or a large ligand, or was on Mo or a silicide.", "A random 162 steps were searched again on PET-MAD alone, about three times as hard and from another seed. In rev-vdW-DF2 its top was over 0.1 eV lower (about 14% of a typical barrier) in 24, and that much higher in 11. Only 10 of the lower ones were converged saddles that lead to the products, and those were at most 0.5 eV lower.", "As a test of the program alone, VASP made r²SCAN+rVV10 single points on the same structures for 1099 steps of smaller fragments without spin. Its barriers differed from our DFT code's by a mean 0.004 eV (0.6% of their mean size), and by at most 0.03."], "outcome": "The top is a saddle that was converged on DFT's forces, with a negative curvature along its mode. DFT relaxations from its two sides gave the structures before and after it. Those could stop at 0.05 eV/Å, so either may be a shelf and no true minimum.", "top_above_the_reactants_eV": {"rev-vdW-DF2": 0.52, "r²SCAN+rVV10": 0.64, "optB88-vdW": 0.57, "RPBE": 0.82, "range": "0.30 eV, 47% of their mean size (0.12 eV without RPBE)"}, "top_above_the_free_molecule_eV": {"rev-vdW-DF2": -0.11, "r²SCAN+rVV10": -0.1, "optB88-vdW": -0.15, "RPBE": 1.08, "range": "1.23 eV, 342% of their mean size (0.05 eV without RPBE)", "signs": "differ, but only by RPBE's"}, "reaction_energy_eV": {"rev-vdW-DF2": -1.24, "r²SCAN+rVV10": -1.22, "optB88-vdW": -1.18, "RPBE": -0.98, "range": "0.26 eV, 23% of their mean size (0.06 eV without RPBE)", "signs": "agree"}, "rates": {"about": "By transition-state theory, at kT/h over the highest in free energy of the top and the two sides, with no tunnelling, diffusion or count of equivalent paths. Where two fragments meet, a constant is per site, and is to be multiplied by both coverages. The adsorbate's atoms vibrate harmonically on a rigid slab, with imaginary modes and those under 50 cm⁻¹ raised to that, which understates the entropy of what is loosely bound.", "°C": [200, 300, 400], "forward": {"rev-vdW-DF2_zero_point_change_to_the_top_eV": -0.04, "rev-vdW-DF2_prefactor_over_the_top_at_300_°C_per_s": "2.6e+12", "log10_rate_constant_per_s": {"rev-vdW-DF2": [7.2, 8.1, 8.8], "r²SCAN+rVV10": [5.9, 7.1, 7.9], "optB88-vdW": [6.7, 7.7, 8.5], "RPBE": [4.1, 5.6, 6.6], "range": [3.1, 2.5, 2.2], "range_without_RPBE": [1.3, 1.0, 0.9]}}, "backward": {"rev-vdW-DF2_zero_point_change_to_the_top_eV": -0.01, "rev-vdW-DF2_prefactor_over_the_top_at_300_°C_per_s": "4.3e+12", "log10_rate_constant_per_s": {"rev-vdW-DF2": [-6.1, -2.8, -0.5], "r²SCAN+rVV10": [-7.1, -3.7, -1.2], "optB88-vdW": [-5.9, -2.7, -0.4], "RPBE": [-6.5, -3.1, -0.8], "range": [1.2, 1.0, 0.8], "range_without_RPBE": [1.2, 1.0, 0.8]}}, "from_the_gas": {"about": "Of an ideal gas that is trapped at every collision, and then either leaves or takes this step, on 15 sites a nm².", "collisions_per_site_and_s_at_10_Pa": [6200.0, 5600.0, 5200.0], "log10_chance_per_collision": {"rev-vdW-DF2": [-2.7, -2.7, -2.7], "r²SCAN+rVV10": [-2.8, -2.8, -2.8], "optB88-vdW": [-2.3, -2.4, -2.4], "RPBE": [-15.3, -13.2, -11.6], "range": [13.0, 10.8, 9.2], "range_without_RPBE": [0.5, 0.4, 0.4]}}}, "in_rev-vdW-DF2": {"apart": {"SiCl4*": "Cl to 1 Co", "Cl*": "Cl to 1 Co and 1 Si", "SiCl3*": "Cl to 1 Co; Si to 1 Co"}, "along_the_path": {"before": {"eV_against_the_top_on_the_structures_mesh": -0.53, "parting_Si2–Cl4_Å": 2.03, "bonded": "Cl to 1 Co"}, "top": {"eV_against_the_top_on_the_structures_mesh": 0.0, "parting_Si2–Cl4_Å": 2.1, "bonded": "Cl to 1 Co (×2)"}, "after": {"eV_against_the_top_on_the_structures_mesh": -1.15, "parting_Si2–Cl4_Å": 3.81, "bonded": "Si to 1 Si; Cl to 1 Co (×3)"}}, "at_the_top": {"bonds_to_the_slab_Å": {"Cl3–Co(s)": [2.29], "Cl5–Co(s)": [2.37]}, "own_bonds_Å": {"Cl1–Si2": 2.07, "Si2–Cl3": 2.24, "Si2–Cl4": 2.1, "Si2–Cl5": 2.16}, "bader_charge_e": -0.33, "bader_charges_e": {"Cl1": -0.7, "Si2": 2.36, "Cl3": -0.61, "Cl4": -0.7, "Cl5": -0.67}, "work_function_eV": {"clean": 4.79, "with_it": 5.01}, "d_band_centre_of_the_bonded_atoms_when_clean_eV": -1.05, "largest_move_of_a_slab_atom_Å": 0.11, "wavenumbers_cm-1": "121i 30 50 57 74 87 120 145 173 203 229 240 386 475 496", "structure_Å": "Cl1 0.00 0.00 4.85; Si2 0.23 -0.40 2.83; Cl3 0.65 1.73 2.30; Cl4 1.27 -2.22 2.94; Cl5 -1.84 -0.73 2.30; Co(s) 0.65 1.97 0.02; Co(s) -2.40 -1.12 0.04"}}, "notes": ["SiCl4* is taken as it lands from the gas, with no full bond from its Si to the slab. A form with one may be much lower, and may be the one in which it lands on another face.", "In RPBE the reactant lies above the free molecule at this structure, so that method's rates here mean little."], "run_times": ["a search for a fragment's poses with the learned potential PET-MAD (101 atoms): 779 s on 16 vCPUs (AMD EPYC).", "a search for a step's saddles with the learned potential PET-MAD, 2 runs (101 atoms): 620 to 3,073 s each on 16 vCPUs (AMD EPYC).", "rev-vdW-DF2 search for a saddle and its ends in our DFT code, with the learned potential PET-MAD choosing the steps, 4 runs (101 atoms): 244 to 1,236 s each on 16 vCPUs (AMD EPYC).", "rev-vdW-DF2 relaxation of a slab in our DFT code (96 atoms): 26 s on 16 vCPUs (AMD EPYC).", "rev-vdW-DF2 single point on a slab in our DFT code, with a search for lower electronic states, 3 runs (96 to 101 atoms): 18 to 652 s each on 16 vCPUs (AMD EPYC).", "r²SCAN+rVV10 single point on a slab in our DFT code, with a search for lower electronic states, 2 runs (96 to 101 atoms): 173 to 203 s each on 16 vCPUs (AMD EPYC).", "optB88-vdW single point on a slab in our DFT code, with a search for lower electronic states, 2 runs (96 to 101 atoms): 42 to 76 s each on 16 vCPUs (AMD EPYC).", "RPBE single point on a slab in our DFT code, with a search for lower electronic states, 2 runs (96 to 101 atoms): 36 to 65 s each on 16 vCPUs (AMD EPYC).", "searches for saddles and their ends with a learned potential, and not DFT (101 atoms): 19 s on one shared H100.", "rev-vdW-DF2 force constants of an adsorbate by finite differences in our DFT code (101 atoms): 614 s on 16 vCPUs (AMD EPYC)."]}